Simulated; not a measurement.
{"formula": "La3Co13B2", "space_group": "P6/mmm", "property": "Bader charges", "method": {"name": "r²SCAN, with Bader's analysis of the density", "program": "our DFT code", "known_error": "In our tests on over 100 crystals, our DFT code's and VASP's mean charges of an element differed by 0.01 e in the median, and by about 0.3 e at most, in perchlorates, where our DFT code's match a calculation with all the electrons."}, "notes": ["Sites are numbered by element in the order of the structure's list, and are given only where an element's atoms differ by 0.05 e or more.", "A Bader charge is not an oxidation state: in a salt it's usually smaller, and in an alloy it also counts how the atoms share the space.", "Our own script averages the atoms' charges, and gives any maximum of the density on a bond between two like atoms of a non-metal or metalloid to those atoms.", "Electrons between the atoms, as in an electride, count as an atom's unless the density has a maximum there.", "The remaining notes are on the crystal's structure and ground state.", "r²SCAN puts the magnetic metals Cr, Fe and Co too low in energy beside many of their compounds, so one that has been made can seem unstable, most of all where that element is among its competing phases.", "r²SCAN can give a metal moments that are too large, or that the real one lacks, and can choose the wrong order."], "values": {"mean_charges_e": {"La": 1.37, "Co": -0.24, "B": -0.52}, "charges_of_unlike_sites_e": {"Co1": -0.29, "Co2": -0.23, "Co3": -0.21}, "mean_basin_volumes_Å3": {"La": 19.1, "Co": 13.0, "B": 8.4}}, "structure": {"cell": {"a": 5.159, "c": 10.553}, "sites": [["La", "1a", 0, 0, 0], ["La", "2e", 0, 0, 0.319], ["Co", "3g", 0.5, 0, 0.5], ["Co", "4h", "1/3", "2/3", 0.3215], ["Co", "6i", 0.5, 0, 0.135], ["B", "2c", "1/3", "2/3", 0]], "relaxed_in": "r²SCAN", "starting_structure": "a guess, made by putting other elements into another crystal's structure, and relaxing or resizing it with learned potentials"}, "ground_state": {"method": "r²SCAN", "program": "our DFT code", "energy_above_hull_meV_per_atom": 94, "magnetic_order": "ferromagnetic"}, "run_times": {"this_property": ["Our DFT code, r²SCAN single point with Bader charges (18 atoms, 600 k-points, spin-polarised): 1.7 min on 16 vCPUs (Intel Xeon)."]}}